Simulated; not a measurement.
{"series": "A free film of monoclinic (P2₁/c) Hf0.5Zr0.5O2 with (001) faces, 4 layers of cations thick, at its crystal's own lattice, with both faces ended alike", "what_changes": "the ending", "about": "These values are gathered from the members' own records, and the series may have further members that aren't given here. A pair of members is compared in the methods that have both. The methods disagree on it if two put it in opposite orders, each by more than any stated margin, and it's otherwise too close to tell if one is within that margin. Signs are counted likewise. A percentage is null where the mean size is within the margin. Agreement between methods doesn't show that they're right.", "quantities": [{"quantity": "the film's gap, in eV", "methods_and_checks": [{"for": ["bare"], "about": "Single points, in VASP unless another code is named, on r²SCAN+rVV10 structures that the learned potential PET-MAD searched, at 0 K with static nuclei. One-shot HSE06 is HSE06's energy and levels on r²SCAN+rVV10's orbitals, without self-consistency. The crystals' ionisation energies in HSE06, one-shot or self-consistent, against 9 from photoemission on oxides and GaN: 7% off on average (our mark is 10%), and 3 are too large in size; the changes between them are 71% off (mark 50%), and 24 of 27 go the right way. This missed our marks. A search with twice the effort, from another seed, found a lower form, by over 0.02 J/m², in 0 of 40 bare films that keep their phase. The largest gain was 0.00 J/m², or 0% of their mean surface energy. The records give the forms so found, but a film with no such start may have missed as much. One-shot gaps are wider than self-consistent ones by 10% in TiO2, 32% in CeO2, and within 5% of them in our other compounds that had both."}, {"for": ["2 × (H2O taken up) on each face"], "about": "Single points, in VASP unless another code is named, on r²SCAN+rVV10 structures that the learned potential PET-MAD searched, at 0 K with static nuclei. One-shot HSE06 is HSE06's energy and levels on r²SCAN+rVV10's orbitals, without self-consistency. The crystals' ionisation energies in HSE06, one-shot or self-consistent, against 9 from photoemission on oxides and GaN: 7% off on average (our mark is 10%), and 3 are too large in size; the changes between them are 71% off (mark 50%), and 24 of 27 go the right way. This missed our marks. A search with twice the effort, from another seed, found a lower form, by over 0.02 J/m², in 3 of 34 films with an ending or moved ions that keep their phase. The largest gain was 0.09 J/m², or 8% of their mean surface energy. The records give the forms so found, but a film with no such start may have missed as much. With hydrogen on the faces, the levels depend on which of several nearly tied arrangements is lowest. In 33 of our first 94 watered films with several forms, those within 0.1 eV of each other differed by over 0.5 eV in the vacuum's step, and by up to 1.9 eV, or 30% of an ionisation energy. One-shot gaps are wider than self-consistent ones by 10% in TiO2, 32% in CeO2, and within 5% of them in our other compounds that had both."}, {"for": ["2 × (O replaced by 2 F) on each face"], "about": "Single points, in VASP unless another code is named, on r²SCAN+rVV10 structures that the learned potential PET-MAD searched, at 0 K with static nuclei. One-shot HSE06 is HSE06's energy and levels on r²SCAN+rVV10's orbitals, without self-consistency. The crystals' ionisation energies in HSE06, one-shot or self-consistent, against 9 from photoemission on oxides and GaN: 7% off on average (our mark is 10%), and 3 are too large in size; the changes between them are 71% off (mark 50%), and 24 of 27 go the right way. This missed our marks. A search with twice the effort, from another seed, found a lower form, by over 0.02 J/m², in 3 of 34 films with an ending or moved ions that keep their phase. The largest gain was 0.09 J/m², or 8% of their mean surface energy. The records give the forms so found, but a film with no such start may have missed as much. One-shot gaps are wider than self-consistent ones by 10% in TiO2, 32% in CeO2, and within 5% of them in our other compounds that had both."}], "members": [{"member": "bare", "r²SCAN+rVV10": 3.98, "one-shot HSE06": 5.2, "HSE06": 5.08}, {"member": "2 × (H2O taken up) on each face", "r²SCAN+rVV10": 4.46, "one-shot HSE06": 5.67, "HSE06": 5.58}, {"member": "2 × (O replaced by 2 F) on each face", "r²SCAN+rVV10": 4.53, "one-shot HSE06": 5.75, "HSE06": 5.66}], "agreement": {"margin": 0.05, "all methods": {"on_each_member's_sign": {"agree": 3, "disagree": 0}, "on_each_pair's_order": {"agree": 3, "disagree": 0}}, "one-shot HSE06 against r²SCAN+rVV10": {"on_each_member's_sign": {"agree": 3, "disagree": 0}, "on_each_pair's_order": {"agree": 3, "disagree": 0}, "mean_difference": 1.22, "mean_absolute_difference_as_percent_of_the_mean_size": 28.1, "mean_absolute_difference_in_changes_between_members_as_percent_of_their_mean_size": 1.8}, "HSE06 against r²SCAN+rVV10": {"on_each_member's_sign": {"agree": 3, "disagree": 0}, "on_each_pair's_order": {"agree": 3, "disagree": 0}, "mean_difference": 1.12, "mean_absolute_difference_as_percent_of_the_mean_size": 25.8, "mean_absolute_difference_in_changes_between_members_as_percent_of_their_mean_size": 5.5}}}, {"quantity": "the crystal's ionisation energy through the film's faces, as their mean, in eV", "methods_and_checks": [{"for": ["bare"], "about": "Single points, in VASP unless another code is named, on r²SCAN+rVV10 structures that the learned potential PET-MAD searched, at 0 K with static nuclei. One-shot HSE06 is HSE06's energy and levels on r²SCAN+rVV10's orbitals, without self-consistency. The crystals' ionisation energies in HSE06, one-shot or self-consistent, against 9 from photoemission on oxides and GaN: 7% off on average (our mark is 10%), and 3 are too large in size; the changes between them are 71% off (mark 50%), and 24 of 27 go the right way. This missed our marks. A search with twice the effort, from another seed, found a lower form, by over 0.02 J/m², in 0 of 40 bare films that keep their phase. The largest gain was 0.00 J/m², or 0% of their mean surface energy. The records give the forms so found, but a film with no such start may have missed as much. One-shot gaps are wider than self-consistent ones by 10% in TiO2, 32% in CeO2, and within 5% of them in our other compounds that had both."}, {"for": ["2 × (H2O taken up) on each face"], "about": "Single points, in VASP unless another code is named, on r²SCAN+rVV10 structures that the learned potential PET-MAD searched, at 0 K with static nuclei. One-shot HSE06 is HSE06's energy and levels on r²SCAN+rVV10's orbitals, without self-consistency. The crystals' ionisation energies in HSE06, one-shot or self-consistent, against 9 from photoemission on oxides and GaN: 7% off on average (our mark is 10%), and 3 are too large in size; the changes between them are 71% off (mark 50%), and 24 of 27 go the right way. This missed our marks. A search with twice the effort, from another seed, found a lower form, by over 0.02 J/m², in 3 of 34 films with an ending or moved ions that keep their phase. The largest gain was 0.09 J/m², or 8% of their mean surface energy. The records give the forms so found, but a film with no such start may have missed as much. With hydrogen on the faces, the levels depend on which of several nearly tied arrangements is lowest. In 33 of our first 94 watered films with several forms, those within 0.1 eV of each other differed by over 0.5 eV in the vacuum's step, and by up to 1.9 eV, or 30% of an ionisation energy. One-shot gaps are wider than self-consistent ones by 10% in TiO2, 32% in CeO2, and within 5% of them in our other compounds that had both."}, {"for": ["2 × (O replaced by 2 F) on each face"], "about": "Single points, in VASP unless another code is named, on r²SCAN+rVV10 structures that the learned potential PET-MAD searched, at 0 K with static nuclei. One-shot HSE06 is HSE06's energy and levels on r²SCAN+rVV10's orbitals, without self-consistency. The crystals' ionisation energies in HSE06, one-shot or self-consistent, against 9 from photoemission on oxides and GaN: 7% off on average (our mark is 10%), and 3 are too large in size; the changes between them are 71% off (mark 50%), and 24 of 27 go the right way. This missed our marks. A search with twice the effort, from another seed, found a lower form, by over 0.02 J/m², in 3 of 34 films with an ending or moved ions that keep their phase. The largest gain was 0.09 J/m², or 8% of their mean surface energy. The records give the forms so found, but a film with no such start may have missed as much. One-shot gaps are wider than self-consistent ones by 10% in TiO2, 32% in CeO2, and within 5% of them in our other compounds that had both."}], "members": [{"member": "bare", "r²SCAN+rVV10": 7.72, "one-shot HSE06": 8.45, "HSE06": 8.44}, {"member": "2 × (H2O taken up) on each face", "r²SCAN+rVV10": 6.33, "one-shot HSE06": 7.07, "HSE06": 7.04}, {"member": "2 × (O replaced by 2 F) on each face", "r²SCAN+rVV10": 9.45, "one-shot HSE06": 10.19, "HSE06": 10.3}], "agreement": {"margin": 0.05, "all methods": {"on_each_member's_sign": {"agree": 3, "disagree": 0}, "on_each_pair's_order": {"agree": 3, "disagree": 0}}, "one-shot HSE06 against r²SCAN+rVV10": {"on_each_member's_sign": {"agree": 3, "disagree": 0}, "on_each_pair's_order": {"agree": 3, "disagree": 0}, "mean_difference": 0.737, "mean_absolute_difference_as_percent_of_the_mean_size": 9.4, "mean_absolute_difference_in_changes_between_members_as_percent_of_their_mean_size": 0.3}, "HSE06 against r²SCAN+rVV10": {"on_each_member's_sign": {"agree": 3, "disagree": 0}, "on_each_pair's_order": {"agree": 3, "disagree": 0}, "mean_difference": 0.76, "mean_absolute_difference_as_percent_of_the_mean_size": 9.7, "mean_absolute_difference_in_changes_between_members_as_percent_of_their_mean_size": 4.5}}}, {"quantity": "the mean surface stress, in N/m", "methods_and_checks": [{"for": ["bare"], "about": "Single points, in VASP unless another code is named, on r²SCAN+rVV10 structures that the learned potential PET-MAD searched, at 0 K with static nuclei. One-shot HSE06 is HSE06's energy and levels on r²SCAN+rVV10's orbitals, without self-consistency. It hasn't been checked against measurements. A search with twice the effort, from another seed, found a lower form, by over 0.02 J/m², in 0 of 40 bare films that keep their phase. The largest gain was 0.00 J/m², or 0% of their mean surface energy. The records give the forms so found, but a film with no such start may have missed as much."}, {"for": ["2 × (H2O taken up) on each face", "2 × (O replaced by 2 F) on each face"], "about": "Single points, in VASP unless another code is named, on r²SCAN+rVV10 structures that the learned potential PET-MAD searched, at 0 K with static nuclei. One-shot HSE06 is HSE06's energy and levels on r²SCAN+rVV10's orbitals, without self-consistency. It hasn't been checked against measurements. A search with twice the effort, from another seed, found a lower form, by over 0.02 J/m², in 3 of 34 films with an ending or moved ions that keep their phase. The largest gain was 0.09 J/m², or 8% of their mean surface energy. The records give the forms so found, but a film with no such start may have missed as much."}], "members": [{"member": "bare", "r²SCAN+rVV10": 3.51}, {"member": "2 × (H2O taken up) on each face", "r²SCAN+rVV10": 0.74}, {"member": "2 × (O replaced by 2 F) on each face", "r²SCAN+rVV10": -0.59}]}]}